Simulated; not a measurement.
{"formula": "Ir2B", "space_group": "Fdd2", "property": "Mössbauer parameters", "of": {"nucleus": "193Ir"}, "method": {"name": "r²SCAN", "program": "dft", "known_error": "These runs use's own PAW data, which differ from the ground state's."}, "notes": ["Spin–orbit coupling is left out, which can move the gradients at and beside Ir. In our tests it moved some heavy elements' by next to nothing, and Bi's in Bi₂Se₃ by over half.", "Where the asymmetry is near 1, the signs and Vzz's axis say little."], "caution": "The crystal's structure or ground state is in some doubt; see the notes after the results.", "structure": {"cell": {"a": 8.612, "b": 10.273, "c": 6.616}, "sites": [["Ir", "16b", 0.0158, 0.1307, 0], ["Ir", "16b", 0.0651, 0.1145, 0.5737], ["B", "16b", 0.0475, 0.2263, 0.2825]], "relaxed_in": "r²SCAN", "starting_structure": "a calculated one from the Alexandria database"}, "values": {"sites": {"Ir1": {"isomer_shift_mm_per_s": -0.26, "quadrupole_splitting_mm_per_s": 1.58, "Vzz_1e21_V_per_m2": 9.93, "asymmetry": 0.44, "Vzz_axis": "at 56° to its shortest bond (to B)"}, "Ir2": {"isomer_shift_mm_per_s": -0.63, "quadrupole_splitting_mm_per_s": -2.18, "Vzz_1e21_V_per_m2": -12.5, "asymmetry": 0.92, "Vzz_axis": "at 18° to its shortest bond (to B)"}}, "mean_isomer_shift_mm_per_s": -0.44}, "ground_state": {"method": "r²SCAN", "program": "dft", "energy_above_hull_meV_per_atom": 86, "magnetic_order": "none"}, "notes_on_the_results": {"notes": ["The parameters are for atoms at rest. Velocities are for the γ ray of 73 keV. The splitting has the sign of eQVzz, for the ground level's tabulated quadrupole moment Q of +751 mb (Stone, IAEA, INDC(NDS)-0833, 2021). A site's number counts its element's sites in the structure's order.", "By Löwdin's projections in the DFT code, Ir1's d orbitals hold 7.82 electrons, and dxy + dx²−y² − (dxz + dyz)/2 − dz² is −0.01, with z along the axis of Vzz; Ir2's d orbitals hold 7.87 electrons, and dxy + dx²−y² − (dxz + dyz)/2 − dz² is +0.02, with z along the axis of Vzz. These counts move charge from anions to cations, so they compare only between sites with like neighbours, and to about 0.03 electron. A positive imbalance makes Vzz more positive, but uneven p orbitals, which aren't counted, often outweigh it.", "The isomer shift is against Ir metal, from the density at the nucleus by a straight line that is fitted to the measured shifts of 7 sites. So few sites make the known error itself unsure, and five of them are complex ions, which we calculated in salts of our own choice.", "The remaining notes are on the crystal's structure and ground state.", "The crystal lies 86 meV per atom above another structure of this formula, one from our own calculations in space group P2_1/m."]}, "run_times": {"this_property": ["r²SCAN single point with electric field gradients (12 atoms, 1,536 k-points): 1.8 min on 4 vCPUs (Intel Xeon).", "r²SCAN single point with electric field gradients on a coarser k-mesh as a check (12 atoms, 576 k-points): 32 s on 4 vCPUs (Intel Xeon).", "r²SCAN single point (12 atoms, 576 k-points): 53 s on 4 vCPUs (AMD EPYC).", "Together these used 13 vCPU-minutes."]}}